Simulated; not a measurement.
{"formula": "CdSn2S2Br2", "space_group": "C2/m", "property": "band gap", "method": {"name": "HSE06, without phonons or spin–orbit coupling, but for the values that name the coupling", "program": "dft", "known_error": "In our tests on 150 semiconductors to which it gave 1 to 4 eV, HSE06 missed the measured gap by 0.3 eV on average, and was up to about 1 eV too narrow in ionic ones."}, "notes": ["HSE06's band edges were sought on its k-mesh, at points where the ground state's bands lie at or near their edges, and where its own levels pointed to a narrower gap. So a place that symmetry doesn't fix is usually taken from those bands, and is only rough.", "The change that spin–orbit coupling makes to the gap is from HSE06 made self-consistent with it.", "Coordinates of k are in the reciprocal axes of the conventional cell."], "values": {"band_gap_eV": 2.38, "gap_type": "indirect", "valence_top_at": "near k = (0.52, 0, 0.1)", "conduction_bottom_at": "near k = (0, 0.33, 0)", "least_direct_gap_eV": 2.53, "least_direct_gap_at": "near k = (0, 0.28, 0)", "band_gap_with_spin_orbit_eV": 2.36, "least_direct_gap_with_spin_orbit_eV": 2.52}, "structure": {"cell": {"a": 14.024, "b": 4.037, "c": 8.138, "beta": 121.26}, "sites": [["Cd", "2a", 0, 0, 0], ["Sn", "4i", 0.1511, 0, 0.5586], ["S", "4i", 0.2042, 0, 0.291], ["Br", "4i", 0.4533, 0, 0.1917]], "relaxed_in": "r²SCAN+rVV10", "starting_structure": "a calculated one from the Alexandria database"}, "ground_state": {"method": "r²SCAN+rVV10", "program": "dft", "energy_above_hull_meV_per_atom": 26, "band_gap_eV": 1.97, "band_gap_with_spin_orbit_eV": 1.96, "magnetic_order": "none"}, "run_times": {"this_property": ["HSE06 single point with band energies, 2 runs (7 atoms): 6 s (24 k-points, bands at 2 k-points) and 15 s (54 k-points, bands at 10 k-points) on 16 vCPUs (Intel Xeon).", "HSE06+SOC single point with band energies (7 atoms, 24 k-points, bands at 2 k-points): 76 s on 16 vCPUs (Intel Xeon).", "Together these used 26 vCPU-minutes."]}}